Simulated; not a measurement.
{"formula": "Co2Ta9S6", "space_group": "P-62m", "property": "Raman spectrum", "method": {"name": "harmonic modes at Γ, from force constants by displacements in r²SCAN", "program": "The DFT code, with our own scripts for the modes and their symmetries", "known_error": "In our tests on 8 metals, half of 23 measured Raman lines were met within 2.1%, but three were 13 to 15% off."}, "notes": ["Only a few kinds of bond are examined in naming a mode's motion, so it may also stretch others.", "The lines' areas aren't calculated.", "The magnetic order has less symmetry than the atoms, and the modes are averaged over its domains, so any splitting that it causes is left out.", "Scattering by magnons is left out.", "The k-points can move a metal's low modes far: in our tests a denser mesh raised one by half in one metal, and made a large imaginary one real in another.", "The values leave out spin–orbit coupling.", "The remaining notes are on the crystal's structure and ground state.", "A measured crystal that otherwise matches it is reported with a distortion to a lower symmetry, which the calculated one lacks.", "r²SCAN can give a metal moments that are too large, or that the real one lacks, and can choose the wrong order."], "caution": "Some of these results are doubtful; see the notes after them.", "structure": {"cell": {"a": 10.224, "c": 3.346}, "sites": [["Co", "2c", "1/3", "2/3", 0], ["Ta", "3f", 0.4556, 0, 0], ["Ta", "6k", 0.2002, 0.737, 0.5], ["S", "3f", 0.7037, 0, 0], ["S", "3g", 0.2728, 0, 0.5]], "relaxed_in": "r²SCAN", "starting_structure": "a calculated one from the Materials Project"}, "values": {"lines_allowed_by_symmetry": 21, "strongest_line_cm-1": null, "strongest_line_percent_of_area": null, "strongest_line_efficiency_1e-9_per_cm_per_sr": null, "total_efficiency_1e-9_per_cm_per_sr": null, "lines": [{"frequency_cm-1": 85, "symmetry": "E″", "kinetic_energy_and_motion": "Ta 92%"}, {"frequency_cm-1": 88, "symmetry": "E′", "kinetic_energy_and_motion": "Ta 83%"}, {"frequency_cm-1": 93, "symmetry": "A1′", "kinetic_energy_and_motion": "Ta 74%, S 26%"}, {"frequency_cm-1": 95, "symmetry": "E″", "kinetic_energy_and_motion": "Ta 96%"}, {"frequency_cm-1": 99, "symmetry": "E′", "kinetic_energy_and_motion": "Ta 87%"}, {"frequency_cm-1": 118, "symmetry": "E″", "kinetic_energy_and_motion": "Ta 95%"}, {"frequency_cm-1": 127, "symmetry": "A1′", "kinetic_energy_and_motion": "Ta 98%"}, {"frequency_cm-1": 129, "symmetry": "E′", "kinetic_energy_and_motion": "Ta 94%"}, {"frequency_cm-1": 134, "symmetry": "E′", "kinetic_energy_and_motion": "Ta 92%"}, {"frequency_cm-1": 153, "symmetry": "E′", "kinetic_energy_and_motion": "Ta 95%"}, {"frequency_cm-1": 173, "symmetry": "A1′", "kinetic_energy_and_motion": "Ta 97%"}, {"frequency_cm-1": 234, "symmetry": "E′", "kinetic_energy_and_motion": "Co 86%"}, {"frequency_cm-1": 237, "symmetry": "E′", "kinetic_energy_and_motion": "Co 80%, Ta 18%"}, {"frequency_cm-1": 262, "symmetry": "E″", "kinetic_energy_and_motion": "S 90%; stretches Ta–S"}, {"frequency_cm-1": 277, "symmetry": "E′", "kinetic_energy_and_motion": "S 94%; stretches Ta–S"}, {"frequency_cm-1": 287, "symmetry": "E″", "kinetic_energy_and_motion": "S 94%; stretches Ta–S"}, {"frequency_cm-1": 289, "symmetry": "A1′", "kinetic_energy_and_motion": "S 83%, Ta 17%; stretches Ta–S"}, {"frequency_cm-1": 322, "symmetry": "A1′", "kinetic_energy_and_motion": "S 86%; stretches Ta–S"}, {"frequency_cm-1": 324, "symmetry": "E′", "kinetic_energy_and_motion": "S 84%; stretches Ta–S"}, {"frequency_cm-1": 336, "symmetry": "E′", "kinetic_energy_and_motion": "S 89%; stretches Ta–S"}, {"frequency_cm-1": 425, "symmetry": "E′", "kinetic_energy_and_motion": "S 93%; stretches Ta–S"}], "optical_modes_by_where_symmetry_allows_them": {"Raman": "5A1′ + 5E″", "infrared": "4A2″", "Raman and infrared": "11E′", "neither Raman nor infrared": "2A1″ + 5A2′"}}, "ground_state": {"method": "r²SCAN", "program": "dft", "energy_above_hull_meV_per_atom": 0, "magnetic_order": "antiferromagnetic"}, "notes_on_the_results": {"notes": ["In r²SCAN the crystal has no gap, so any laser would be in resonance.", "Its harmonic spectrum, by frozen waves, has a mode of 12i cm⁻¹ at A, so the crystal may distort at 0 K, and all of this is for the undistorted structure. r²SCAN can invent an imaginary mode in a magnetic metal: in our test it gave a stable ferromagnet (hcp Co) a large one, in two programs.", "The remaining notes are on the crystal's structure and ground state.", "In its magnetic order, a distortion shifts atoms by up to 0.01 Å, which is averaged out in the structure that is given."]}, "run_times": {"this_property": ["r²SCAN finite-difference Γ-point phonons with their ground state (34 atoms, 160 k-points, spin-polarised): 7.9 h on 16 vCPUs (AMD EPYC)."]}}